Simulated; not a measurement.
{"material": "Cr(110) on B-ended Mo₂B(001) (CuAl₂ structure)", "family": "metal films on ceramics with which they would react", "design": {"metal": "Cr(110)", "substrate": "Mo2B(001):B"}, "interface": "Cr(110) on B-ended Mo₂B(001) (CuAl₂ structure)", "metal_structure": "bcc", "model": "A clean film on a clean face, at 0 K. It is strained to a common cell with at least six of its atoms to a layer, and never to a smaller one or a multiple of that, even where the two lattices match, so it usually meets the face at many different sites. The work of adhesion is the work to part them, or twice the metal's surface energy if that is less. The contact angle follows from it by the Young–Dupré equation.", "method": "r²SCAN+rVV10 with PAW at 450 eV, in our DFT code. The learned potential PET-MAD searched for the face's reconstruction and the film's placing, and DFT relaxed the lowest that it found, with the ceramic's lower half held and the film's outer layers rigid. There is no dipole correction. The metal's surface energy is for the film's own strain, by r²SCAN+rVV10 in our DFT code, with its own PAW datasets and a smooth cutoff centred on 480 eV. The crystal was strained in the plane as the film is, and its planes' spacing was relaxed. A slab of eight such planes, with one cell in the plane and so no room to reconstruct, was relaxed, and counted from that crystal. With no strain that method gives 3.13 J/m², against 3.13 at 450 eV in our DFT code. Each material's crystal, the ceramic's surface energy and an insulator's band edges were calculated once beforehand, and aren't among this design's timed runs. The crystals and edges are from our DFT code, and a surface energy whose method isn't given above is from our DFT code.", "check_against_measurements": {"summary": "This method failed its check. On 45 pairs that would react, changes in the work of adhesion were 1.3 J/m² from those of liquid drops, mostly read at second hand, where 0.45 was allowed and predicting none gives 0.94. Under half of the large changes had the right sign. The drops' works were divided by 0.78, for temperature. A real drop lies on the products of its reaction, while this film lies on the unreacted crystal. The angle was not scored, and the height and any barrier are unchecked.", "properties": {}}, "warnings": ["This face's ending names its highest atoms, or an ionic crystal's highest cation, which needn't make up its whole outer plane.", "This method makes chromium far too magnetic, with 2.4 to 2.8 μB inside test films and a lattice constant of 2.945 Å in our DFT code, and 2.7 μB and 2.950 Å for the crystal in VASP, against a measured 0.62 μB and 2.884 Å (as quoted by Harris-Lee et al. 2021, arXiv:2103.02532). Held nonmagnetic, in cells of other strains, its surface energy was a quarter higher, and its work to part about 0.1 J/m² higher on three oxides and 1.0 higher on one nitride. So its values needn't be real chromium's.", "The pair was screened for reactions by a potential with no spin, which can miss this metal's."], "caution": "Some of these results are doubtful; see the notes after them.", "work_of_adhesion_J_per_m2": 5.02, "work_to_part_J_per_m2": 5.02, "work_to_part_before_sides_relax_J_per_m2": 5.54, "work_to_part_by_PET_MAD_J_per_m2": 5.47, "given_back_as_sides_relax_J_per_m2": {"film": 0.19, "ceramic": 0.33}, "contact_angle_degrees": 60, "metal_surface_energy_J_per_m2": 3.35, "ceramic_surface_energy_mean_of_both_faces_J_per_m2": 3.36, "first_layer_above_highest_ceramic_atom_angstrom": 1.51, "first_layer_to_nearest_ceramic_atom": {"Cr–Mo": {"least_angstrom": 2.62, "mean_angstrom": 2.72, "film_atoms": 16, "film_atoms_near_the_least": 16, "near_means_within_angstrom": 0.35}, "Cr–B": {"least_angstrom": 2.06, "mean_angstrom": 2.24, "film_atoms": 16, "film_atoms_near_the_least": 12, "near_means_within_angstrom": 0.35}}, "in_the_top_angstrom_of_a_cell_of_the_bare_face": "2 B and 4 Mo", "area_angstrom2": 91.7, "film_principal_strains": [-0.0042, -0.0611], "angle_as_laid_between_film_shortest_in_plane_bond_and_face_shortest_repeat_degrees": 33.7, "k_mesh": [5, 2, 1], "crystals": ["Mo₂B is indexed in I4/mcm, with a = 5.530 Å, c = 4.740 Å, as DFT relaxed it. It started from the Crystallography Open Database's entry 1511240, which PET-MAD relaxed first."], "structure_relaxed_by_PET_MAD": {"cell_angstrom": [[5.53, 0.0, 0.0], [0.0, 16.59, 0.0], [0.0, 0.0, 26.497]], "elements": ["Mo", "Mo", "Mo", "Mo", "Mo", "Mo", "Mo", "Mo", "Mo", "Mo", "Mo", "Mo", "B", "B", "B", "B", "B", "B", "Mo", "Mo", "Mo", "Mo", "Mo", "Mo", "Mo", "Mo", "Mo", "Mo", "Mo", "Mo", "B", "B", "B", "B", "B", "B", "Mo", "Mo", "Mo", "Mo", "Mo", "Mo", "Mo", "Mo", "Mo", "Mo", "Mo", "Mo", "B", "B", "B", "B", "B", "B", "Mo", "Mo", "Mo", "Mo", "Mo", "Mo", "Mo", "Mo", "Mo", "Mo", "Mo", "Mo", "B", "B", "B", "B", "B", "B", "Cr", "Cr", "Cr", "Cr", "Cr", "Cr", "Cr", "Cr", "Cr", "Cr", "Cr", "Cr", "Cr", "Cr", "Cr", "Cr", "Cr", "Cr", "Cr", "Cr", "Cr", "Cr", "Cr", "Cr", "Cr", "Cr", "Cr", "Cr", "Cr", "Cr", "Cr", "Cr", "Cr", "Cr", "Cr", "Cr", "Cr", "Cr", "Cr", "Cr", "Cr", "Cr", "Cr", "Cr", "Cr", "Cr", "Cr", "Cr", "Cr", "Cr", "Cr", "Cr", "Cr", "Cr", "Cr", "Cr", "Cr", "Cr", "Cr", "Cr", "Cr", "Cr", "Cr", "Cr"], "positions_angstrom": [[3.636, 0.998, 5.507], [3.636, 6.528, 5.507], [3.636, 12.058, 5.507], [0.992, 1.898, 5.504], [0.992, 7.428, 5.504], [0.992, 12.958, 5.504], [1.894, 4.54, 5.502], [1.894, 10.07, 5.502], [1.894, 15.6, 5.502], [4.539, 3.633, 5.5], [4.539, 9.163, 5.5], [4.539, 14.693, 5.5], [2.765, 2.768, 6.698], [2.765, 8.298, 6.698], [2.765, 13.829, 6.698], [5.53, 16.589, 6.406], [5.53, 5.529, 6.406], [5.53, 11.059, 6.406], [0.936, 3.733, 7.783], [0.936, 9.263, 7.783], [0.936, 14.793, 7.783], [3.732, 4.594, 7.783], [3.732, 10.124, 7.783], [3.732, 15.654, 7.783], [4.595, 1.799, 7.784], [4.595, 7.329, 7.784], [4.595, 12.859, 7.784], [1.799, 0.935, 7.784], [1.799, 6.465, 7.784], [1.799, 11.995, 7.784], [2.765, 2.765, 8.983], [2.765, 8.295, 8.983], [2.765, 13.825, 8.983], [0.0, 0.0, 8.982], [0.0, 5.53, 8.982], [0.0, 11.06, 8.982], [3.718, 0.922, 10.154], [3.696, 6.462, 10.214], [3.675, 12.022, 10.201], [0.957, 1.848, 10.156], [0.918, 7.338, 10.203], [0.939, 12.9, 10.216], [1.832, 4.596, 10.217], [1.811, 10.136, 10.155], [1.853, 15.626, 10.203], [4.613, 3.723, 10.202], [4.572, 9.213, 10.155], [4.591, 14.752, 10.213], [0.051, 0.009, 11.408], [0.0, 5.528, 11.54], [-0.05, 11.047, 11.404], [2.817, 2.751, 11.419], [2.716, 8.306, 11.419], [2.766, 13.824, 11.549], [1.069, 3.705, 12.648], [0.767, 9.134, 12.421], [0.947, 14.795, 12.63], [3.712, 4.558, 12.628], [3.535, 10.22, 12.422], [3.837, 15.646, 12.65], [4.76, 1.921, 12.423], [4.458, 7.349, 12.648], [4.582, 12.85, 12.629], [1.995, 0.838, 12.422], [1.816, 6.499, 12.63], [1.692, 12.001, 12.648], [2.881, 2.578, 13.361], [2.649, 8.478, 13.36], [2.766, 13.823, 13.48], [0.115, 0.185, 13.364], [-0.001, 5.527, 13.481], [-0.117, 10.871, 13.366], [4.125, 22.161, 15.027], [3.928, 17.828, 14.756], [4.167, 13.866, 15.026], [4.363, 26.121, 14.757], [6.931, 22.072, 15.029], [6.693, 18.111, 14.755], [6.89, 13.778, 15.027], [7.127, 26.408, 14.753], [5.718, 24.113, 14.848], [5.34, 20.119, 14.848], [5.394, 15.78, 15.098], [5.665, 11.863, 15.1], [2.898, 24.076, 15.096], [2.627, 20.156, 15.098], [2.576, 15.818, 14.848], [2.954, 11.824, 14.846], [4.213, 24.207, 16.952], [4.096, 20.014, 16.926], [4.078, 15.912, 16.952], [4.195, 11.719, 16.926], [6.959, 24.215, 16.926], [6.841, 20.02, 16.951], [6.862, 15.919, 16.926], [6.98, 11.725, 16.95], [5.528, 22.114, 16.963], [5.454, 17.981, 16.882], [5.529, 13.819, 17.024], [5.602, 26.248, 16.882], [2.763, 22.114, 17.023], [2.69, 17.952, 16.881], [2.764, 13.819, 16.962], [2.837, 26.275, 16.882], [4.144, 22.113, 18.914], [4.144, 17.965, 18.914], [4.144, 13.818, 18.914], [4.144, 26.26, 18.914], [6.909, 22.113, 18.914], [6.909, 17.965, 18.914], [6.909, 13.818, 18.914], [6.909, 26.26, 18.914], [5.527, 24.187, 18.914], [5.527, 20.039, 18.914], [5.527, 15.892, 18.914], [5.527, 11.744, 18.914], [2.762, 24.187, 18.914], [2.762, 20.039, 18.914], [2.762, 15.892, 18.914], [2.762, 11.744, 18.914], [4.144, 24.187, 20.997], [4.144, 20.039, 20.997], [4.144, 15.892, 20.997], [4.144, 11.744, 20.997], [6.909, 24.187, 20.997], [6.909, 20.039, 20.997], [6.909, 15.892, 20.997], [6.909, 11.744, 20.997], [5.527, 22.113, 20.997], [5.527, 17.965, 20.997], [5.527, 13.818, 20.997], [5.527, 26.26, 20.997], [2.762, 22.113, 20.997], [2.762, 17.965, 20.997], [2.762, 13.818, 20.997], [2.762, 26.26, 20.997]]}, "structure_relaxed_by_DFT": {"cell_angstrom": [[5.53, 0.0, 0.0], [0.0, 16.59, 0.0], [0.0, 0.0, 26.497]], "elements": ["Mo", "Mo", "Mo", "Mo", "Mo", "Mo", "Mo", "Mo", "Mo", "Mo", "Mo", "Mo", "B", "B", "B", "B", "B", "B", "Mo", "Mo", "Mo", "Mo", "Mo", "Mo", "Mo", "Mo", "Mo", "Mo", "Mo", "Mo", "B", "B", "B", "B", "B", "B", "Mo", "Mo", "Mo", "Mo", "Mo", "Mo", "Mo", "Mo", "Mo", "Mo", "Mo", "Mo", "B", "B", "B", "B", "B", "B", "Mo", "Mo", "Mo", "Mo", "Mo", "Mo", "Mo", "Mo", "Mo", "Mo", "Mo", "Mo", "B", "B", "B", "B", "B", "B", "Cr", "Cr", "Cr", "Cr", "Cr", "Cr", "Cr", "Cr", "Cr", "Cr", "Cr", "Cr", "Cr", "Cr", "Cr", "Cr", "Cr", "Cr", "Cr", "Cr", "Cr", "Cr", "Cr", "Cr", "Cr", "Cr", "Cr", "Cr", "Cr", "Cr", "Cr", "Cr", "Cr", "Cr", "Cr", "Cr", "Cr", "Cr", "Cr", "Cr", "Cr", "Cr", "Cr", "Cr", "Cr", "Cr", "Cr", "Cr", "Cr", "Cr", "Cr", "Cr", "Cr", "Cr", "Cr", "Cr", "Cr", "Cr", "Cr", "Cr", "Cr", "Cr", "Cr", "Cr"], "positions_angstrom": [[3.636, 0.998, 5.507], [3.636, 6.528, 5.507], [3.636, 12.058, 5.507], [0.992, 1.898, 5.504], [0.992, 7.428, 5.504], [0.992, 12.958, 5.504], [1.894, 4.54, 5.502], [1.894, 10.07, 5.502], [1.894, 15.6, 5.502], [4.539, 3.633, 5.5], [4.539, 9.163, 5.5], [4.539, 14.693, 5.5], [2.765, 2.768, 6.698], [2.765, 8.298, 6.698], [2.765, 13.829, 6.698], [5.53, 16.589, 6.406], [5.53, 5.529, 6.406], [5.53, 11.059, 6.406], [0.936, 3.733, 7.783], [0.936, 9.263, 7.783], [0.936, 14.793, 7.783], [3.732, 4.594, 7.783], [3.732, 10.124, 7.783], [3.732, 15.654, 7.783], [4.595, 1.799, 7.784], [4.595, 7.329, 7.784], [4.595, 12.859, 7.784], [1.799, 0.935, 7.784], [1.799, 6.465, 7.784], [1.799, 11.995, 7.784], [2.765, 2.765, 8.983], [2.765, 8.295, 8.983], [2.765, 13.825, 8.983], [0.0, 0.0, 8.982], [0.0, 5.53, 8.982], [0.0, 11.06, 8.982], [3.727, 0.93, 10.139], [3.703, 6.469, 10.201], [3.683, 12.023, 10.186], [0.964, 1.839, 10.14], [0.921, 7.336, 10.185], [0.941, 12.888, 10.2], [1.827, 4.591, 10.201], [1.803, 10.129, 10.138], [1.848, 15.627, 10.186], [4.609, 3.724, 10.185], [4.566, 9.221, 10.139], [4.589, 14.762, 10.2], [0.047, 0.012, 11.374], [0.0, 5.53, 11.504], [-0.047, 11.048, 11.373], [2.812, 2.753, 11.386], [2.718, 8.307, 11.386], [2.765, 13.825, 11.514], [1.073, 3.725, 12.61], [0.779, 9.122, 12.398], [0.954, 14.805, 12.609], [3.718, 4.55, 12.609], [3.542, 10.231, 12.398], [3.837, 15.629, 12.609], [4.751, 1.937, 12.398], [4.457, 7.335, 12.61], [4.576, 12.845, 12.609], [1.988, 0.828, 12.398], [1.811, 6.51, 12.609], [1.693, 12.02, 12.609], [2.866, 2.576, 13.322], [2.664, 8.484, 13.323], [2.765, 13.825, 13.471], [0.101, 0.189, 13.32], [-0.0, 5.53, 13.472], [-0.101, 10.87, 13.32], [4.125, 22.16, 15.091], [3.97, 17.855, 14.822], [4.17, 13.865, 15.09], [4.324, 26.152, 14.821], [6.935, 22.08, 15.091], [6.735, 18.088, 14.821], [6.889, 13.784, 15.09], [7.089, 26.384, 14.822], [5.7, 24.111, 14.914], [5.359, 20.128, 14.913], [5.425, 15.801, 15.12], [5.634, 11.848, 15.12], [2.87, 24.095, 15.121], [2.659, 20.144, 15.121], [2.596, 15.817, 14.913], [2.934, 11.832, 14.913], [4.202, 24.207, 17.102], [4.105, 20.034, 17.093], [4.092, 15.912, 17.102], [4.189, 11.739, 17.093], [6.954, 24.205, 17.093], [6.857, 20.032, 17.102], [6.87, 15.91, 17.093], [6.967, 11.737, 17.102], [5.53, 22.12, 17.113], [5.46, 17.981, 17.034], [5.53, 13.824, 17.164], [5.598, 26.258, 17.034], [2.764, 22.12, 17.164], [2.696, 17.963, 17.035], [2.764, 13.824, 17.112], [2.833, 26.276, 17.035], [4.147, 22.12, 19.191], [4.147, 17.972, 19.191], [4.147, 13.824, 19.191], [4.147, 26.267, 19.191], [6.912, 22.12, 19.191], [6.912, 17.972, 19.191], [6.912, 13.824, 19.191], [6.912, 26.267, 19.191], [5.529, 24.193, 19.191], [5.529, 20.046, 19.191], [5.529, 15.898, 19.191], [5.529, 11.75, 19.191], [2.764, 24.193, 19.191], [2.764, 20.046, 19.191], [2.764, 15.898, 19.191], [2.764, 11.75, 19.191], [4.147, 24.193, 21.273], [4.147, 20.046, 21.273], [4.147, 15.898, 21.273], [4.147, 11.75, 21.273], [6.912, 24.193, 21.273], [6.912, 20.046, 21.273], [6.912, 15.898, 21.273], [6.912, 11.75, 21.273], [5.529, 22.12, 21.273], [5.529, 17.972, 21.273], [5.529, 13.824, 21.273], [5.529, 26.267, 21.273], [2.764, 22.12, 21.273], [2.764, 17.972, 21.273], [2.764, 13.824, 21.273], [2.764, 26.267, 21.273]]}, "notes_on_the_results": {"warnings": ["The ceramic's top, from which the height is taken, is at its highest B, and 0.25 Å above the bare face's. Of the atoms in its outer 1 Å, 4 of 6 B have risen by 0.10 to 0.26 Å and 4 of 12 Mo have sunk by 0.12 Å. The rest have kept their heights within 0.1 Å.", "To fit the cell, the film's area is reduced by over 5%. The metal's surface energy is that strained film's. The comparison with measurements used unstrained ones, so it doesn't test this one.", "The work to part, the contact angle and any cap on the work of adhesion are the strained film's too. A thick film or a drop would shed the strain, and its values would need a less strained cell.", "By PET-MAD's energies of known phases, these two would react, by 0.04 eV an atom. This is their contact before any new phase has grown."]}, "run_times": ["search of a film's placings with PET-MAD (136 atoms): 86 s on 16 vCPUs (Intel Xeon).", "r²SCAN+rVV10 relaxation of a slab in our DFT code (136 atoms): 920 s on 60 vCPUs (Intel Xeon).", "r²SCAN+rVV10 relaxation of a slab in our DFT code, 5 runs (64 to 72 atoms): 78 to 464 s each on 16 vCPUs (Intel Xeon).", "r²SCAN+rVV10 relaxation of a metal's crystal and slab in our DFT code, 2 runs (16 atoms): 38 to 45 s each on 16 vCPUs (AMD EPYC)."]}